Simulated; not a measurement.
{"formula": "C7H5CuN4S", "space_group": "P2_1/c", "property": "one free layer's structure and bands, and the energy to peel it off the crystal", "method": {"name": "r²SCAN+rVV10, with HSE06 for the gap that is marked so", "program": "dft", "known_error": "In our tests its exfoliation energies lay within the wide scatter of measurements for three crystals and 35% under the one measurement for a fourth, the gaps of 11 monolayers were on average a fifth narrower than tunnelling spectra give on a substrate (which itself narrows them), and the ionisation energies of three dichalcogenides were within 0.15 eV of the usual values on a substrate, so that with the narrow gaps their affinities came out 0.4 to 0.6 eV too large, while wide-gap BN's ionisation energy was 1.5 eV too small. Those tests were all without HSE06."}, "notes": ["X lies along the layer's a, and Y along its b.", "Here k is in the reciprocal vectors of the layer's cell.", "The layer's values leave out spin–orbit coupling.", "The shortest contact between the crystal's layers is H–H.", "The layer was relaxed with about 14 Å of vacuum between its images, keeping its symmetry, and wasn't tested for distortions or unstable vibrations. Its cell is converged to about 0.3% by its stress, with any steps made between relaxations in fixed cells.", "The space group and the ground state are the bulk crystal's, as are the sizes of the errors in the later notes, though their warnings about the method hold for the layer too.", "The remaining notes are on the crystal's structure and ground state.", "r²SCAN+rVV10 puts Cu's and Ag's filled d levels too high, so such a compound's gap is typically 0.6 to 1.1 eV too narrow, and can close."], "caution": "Some of these results are doubtful; see the notes after them.", "values": {"exfoliation_energy_meV_per_Å2": 10.4, "exfoliation_energy_meV_per_atom": 7, "layer_band_gap_eV": 1.58, "layer_gap_is_direct": null, "layer_least_direct_gap_eV": 1.59, "layer_least_direct_gap_at": "a point near k = (0.29, 0.04)", "layer_band_gap_hse06_eV": 2.54, "layer_ionisation_energy_eV": 3.0, "layer_electron_affinity_eV": 1.42, "layer_magnetic_order": "none", "layer_thickness_between_outermost_nuclei_Å": 16.55, "layer_strain_when_freed_percent": {"least": -0.1, "greatest": 0.2}, "layer_spacing_in_the_crystal_Å": 17.02, "shortest_contact_between_layers_Å": 2.36}, "structure": {"free_layer": {"layer_group_in_its_standard_setting": "p2_1/b11", "cell": {"a": 6.385, "b": 7.255, "gamma": 90.0}, "columns": ["element", "x", "y", "height_Å"], "atoms": [["Cu", 0.1021, 0.819, -0.824], ["Cu", 0.3979, 0.319, -0.824], ["Cu", 0.6021, 0.681, 0.824], ["Cu", 0.8979, 0.181, 0.824], ["C", 0.0838, 0.2367, -7.235], ["C", 0.4162, 0.7367, -7.235], ["C", 0.6184, 0.6832, -6.888], ["C", 0.8816, 0.1832, -6.888], ["C", 0.226, 0.2867, -6.245], ["C", 0.274, 0.7867, -6.245], ["C", 0.6796, 0.6809, -5.556], ["C", 0.8204, 0.1809, -5.556], ["C", 0.1673, 0.286, -4.907], ["C", 0.3327, 0.786, -4.907], ["C", 0.5361, 0.734, -4.581], ["C", 0.9639, 0.234, -4.581], ["C", 0.5094, 0.6821, -2.09], ["C", 0.9906, 0.1821, -2.09], ["C", 0.0094, 0.8179, 2.09], ["C", 0.4906, 0.3179, 2.09], ["C", 0.0361, 0.766, 4.581], ["C", 0.4639, 0.266, 4.581], ["C", 0.6673, 0.214, 4.907], ["C", 0.8327, 0.714, 4.907], ["C", 0.1796, 0.8191, 5.556], ["C", 0.3204, 0.3191, 5.556], ["C", 0.726, 0.2133, 6.245], ["C", 0.774, 0.7133, 6.245], ["C", 0.1184, 0.8168, 6.888], ["C", 0.3816, 0.3168, 6.888], ["C", 0.5838, 0.2633, 7.235], ["C", 0.9162, 0.7633, 7.235], ["N", 0.6043, 0.7399, -3.234], ["N", 0.8957, 0.2399, -3.234], ["N", 0.7011, 0.3032, -2.95], ["N", 0.7989, 0.8032, -2.95], ["N", 0.6799, 0.2862, -1.67], ["N", 0.8201, 0.7862, -1.67], ["N", 0.6472, 0.7149, -1.103], ["N", 0.8528, 0.2149, -1.103], ["N", 0.1472, 0.7851, 1.103], ["N", 0.3528, 0.2851, 1.103], ["N", 0.1799, 0.2138, 1.67], ["N", 0.3201, 0.7138, 1.67], ["N", 0.2011, 0.1968, 2.95], ["N", 0.2989, 0.6968, 2.95], ["N", 0.1043, 0.7601, 3.234], ["N", 0.3957, 0.2601, 3.234], ["H", 0.1311, 0.2384, -8.276], ["H", 0.3689, 0.7384, -8.276], ["H", 0.7293, 0.6416, -7.652], ["H", 0.7707, 0.1416, -7.652], ["H", 0.1169, 0.83, -6.509], ["H", 0.3831, 0.33, -6.509], ["H", 0.6642, 0.1388, -5.264], ["H", 0.8358, 0.6388, -5.264], ["H", 0.2247, 0.8287, -4.132], ["H", 0.2753, 0.3287, -4.132], ["H", 0.7247, 0.6713, 4.132], ["H", 0.7753, 0.1713, 4.132], ["H", 0.1642, 0.3612, 5.264], ["H", 0.3358, 0.8612, 5.264], ["H", 0.6169, 0.67, 6.509], ["H", 0.8831, 0.17, 6.509], ["H", 0.2293, 0.8584, 7.652], ["H", 0.2707, 0.3584, 7.652], ["H", 0.6311, 0.2616, 8.276], ["H", 0.8689, 0.7616, 8.276], ["S", 0.2275, 0.0767, -1.907], ["S", 0.2725, 0.5767, -1.907], ["S", 0.7275, 0.4233, 1.907], ["S", 0.7725, 0.9233, 1.907]], "relaxed_in": "r²SCAN+rVV10"}, "bulk_crystal": {"cell": {"a": 17.023, "b": 6.369, "c": 7.262, "beta": 90.31}, "sites": [["Cu", "4e", 0.0486, 0.1022, 0.1846], ["C", "4e", 0.1231, 0.5096, 0.3236], ["C", "4e", 0.27, 0.5468, 0.2902], ["C", "4e", 0.2938, 0.1544, 0.7408], ["C", "4e", 0.3231, 0.6961, 0.355], ["C", "4e", 0.373, 0.2049, 0.7562], ["C", "4e", 0.4019, 0.6429, 0.3693], ["C", "4e", 0.427, 0.0572, 0.8195], ["N", "4e", 0.0647, 0.6453, 0.2857], ["N", "4e", 0.098, 0.6801, 0.7168], ["N", "4e", 0.1734, 0.6983, 0.7062], ["N", "4e", 0.1904, 0.6076, 0.2713], ["H", "4e", 0.2513, 0.2667, 0.6889], ["H", "4e", 0.3022, 0.6495, 0.8937], ["H", "4e", 0.3923, 0.1394, 0.2164], ["H", "4e", 0.4435, 0.7579, 0.4211], ["H", "4e", 0.4886, 0.0985, 0.8317], ["S", "4e", 0.1128, 0.2284, 0.9283]], "relaxed_in": "r²SCAN+rVV10", "starting_structure": "a measured one from the Crystallography Open Database"}}, "ground_state": {"method": "r²SCAN+rVV10", "program": "dft", "energy_above_hull_meV_per_atom": 295, "magnetic_order": "none"}, "notes_on_the_results": {"notes": ["The layer changes its shape when it's freed, with atoms moving by up to 0.5 Å.", "The layer's gap comes out indirect, with its valence top at a point near k = (0.03, 0.12) and its conduction bottom at a point 0.6 of the way from Γ to X, but by under 0.1 eV, too little for the method to settle.", "In HSE06, by the DFT code, at the same positions and without spin–orbit coupling, the layer's gap is 2.54 eV, direct or nearly so. The crystal's gap in HSE06 is 2.51 eV."]}, "run_times": {"this_property": ["r²SCAN+rVV10 single point, 10 runs (72 atoms): from 14 s (16 k-points, cell with vacuum) to 28 s (32 k-points) on 16 vCPUs (AMD EPYC), summing to 3.4 min.", "r²SCAN+rVV10 relaxation in a fixed cell, 6 runs (72 atoms): from 47 s (16 k-points, cell with vacuum, 9 steps) to 78 s (16 k-points, cell with vacuum, 15 steps) on 16 vCPUs (AMD EPYC), summing to 6.0 min.", "r²SCAN+rVV10 single point with band energies, 3 runs (72 atoms, 16 k-points, cell with vacuum): from 42 s (bands at 30 k-points) to 49 s (bands at 39 k-points) on 16 vCPUs (AMD EPYC), summing to 2.3 min.", "HSE06 single point with band energies, 2 runs (72 atoms, bands at 3 k-points): 42 s (12 k-points) and 62 s (9 k-points, cell with vacuum) on 32 vCPUs (AMD EPYC).", "Together these used 4.0 vCPU-hours."]}}